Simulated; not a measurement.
{"formula": "LaNi2Ga2", "space_group": "I4/mmm", "property": "orbital make-up of the electronic states", "method": {"name": "r²SCAN, with Löwdin's projections of the states", "program": "our DFT code", "known_error": "In our tests on 61 crystals, our DFT code and VASP agreed within 0.05 eV on a centre and 1 point on a share nine times in ten, but another choice of orbitals often changes a share by 10 to 60% of itself, and typically moves a centre by 0.1 eV, or by 0.3 for an early metal's d and 0.7 for a metal's p."}, "notes": ["Our DFT code projects the states on free atoms' orbitals, made orthogonal by Löwdin's method, and our own script averages over energy, so counts and shares are approximate.", "A shell's centre is the mean energy of the middle 80% of its filled states, over all its element's atoms, and its marks are the means around their 10% and 90% points. Its count includes its share of the bonds, so a formally empty shell has one too.", "Energies are from the Fermi level, and states are counted down to −12 eV, or −17 for La 5d, Ga 4s and Ga 4p. A shell may have gaps between its marks, so its centre is a mean and needn't be a level. Weight in a distant band can pull a mark far out, and the centre too.", "Densities of states are of both spins, and are converged to about 5%, except beside narrow peaks and in dips. Those at the Fermi level are averaged over about 0.1 eV, so beside a steep edge they take in its tail.", "The rest of the states lies in shells that aren't named, such as most elements' outer s, or in no orbital, as between the atoms. Most metals' empty p shells aren't projected on, so their neighbours' counts and shares take in part of that weight.", "The d shell of La is wide enough to take in part of the neighbours' states, so its weight in the filled states and at the Fermi level can be too high.", "The f shell of La is empty in the free atom, so its count is mixed in from other states, and its weight in the filled states and at the Fermi level depends much on the projection."], "caution": "The crystal's structure or ground state is in some doubt; see the notes after the results.", "structure": {"cell": {"a": 4.118, "c": 10.223}, "sites": [["La", "2a", 0, 0, 0], ["Ni", "4e", 0, 0, 0.3804], ["Ga", "4d", 0, 0.5, 0.25]], "relaxed_in": "r²SCAN", "starting_structure": "a calculated one from the Alexandria database"}, "values": {"filled_shells": {"La 5d": {"electrons_per_atom": 2.2, "centre_eV": -2.43, "lower_mark_eV": -6.5, "upper_mark_eV": -0.3}, "La 4f": {"electrons_per_atom": 0.2, "centre_eV": -1.57, "lower_mark_eV": -3.9, "upper_mark_eV": -0.2}, "Ni 3d": {"electrons_per_atom": 8.8, "centre_eV": -1.82, "lower_mark_eV": -2.8, "upper_mark_eV": -0.8}, "Ga 4s": {"electrons_per_atom": 1.2, "centre_eV": -6.54, "lower_mark_eV": -9.1, "upper_mark_eV": -2.4}, "Ga 4p": {"electrons_per_atom": 2.3, "centre_eV": -3.2, "lower_mark_eV": -8.6, "upper_mark_eV": -0.4}}, "states_at_the_fermi_level_per_eV_per_atom": 0.77, "mean_states_per_eV_per_atom_in_ranges_from_the_fermi_level": {"−1.5 to 0 eV": 1.08, "−0.3 to 0 eV": 0.82, "0 to 0.3 eV": 0.66, "0 to 1.5 eV": 0.53}, "shares_at_the_fermi_level_percent": {"Ni 3d": 33, "Ga 4p": 31, "La 5d": 21, "La 4f": 3, "Ga 4s": 3, "the rest": 9}, "states_at_the_fermi_level_per_eV_per_atom_of_its_element": {"La 5d": 0.81, "La 4f": 0.11, "Ni 3d": 0.64, "Ga 4s": 0.052, "Ga 4p": 0.6}}, "ground_state": {"method": "r²SCAN", "program": "our DFT code", "energy_above_hull_meV_per_atom": 54, "magnetic_order": "none"}, "notes_on_the_results": {"notes": ["Within 1.5 eV of the Fermi level the density of states, per eV and atom and averaged over about 0.1 eV, is highest (2.83) at the lower end of that range. Within 1.5 eV of the Fermi level it is lowest (0.41) at the upper end of that range.", "The remaining notes are on the crystal's structure and ground state.", "Another structure of this formula, one built by analogy with a form of LaPd₂Ga₂, in space group P4/nmm, lies 44 meV per atom below the crystal."]}, "run_times": {"this_property": ["Our DFT code, r²SCAN single point with density of states (5 atoms, 9×9×9 k-mesh, 17×17×17 k-mesh for the density of states): 49 s on 4 vCPUs (Intel Xeon)."]}}